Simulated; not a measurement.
{"material": "amorphous Nb₃₇Al₃₅La₂₈ oxide", "nominal_atomic_percent": {"Al": 12.2, "La": 9.76, "Nb": 12.89, "O": 65.16}, "how_its_cells_were_made": "The learned potential PET-MAD-S 1.6 cooled 6 melts of about 100 atoms (starting temperature 3600 to 4300 K) at 79 to 94 K/ps, with its pressure corrected to DFT's, to 45% of their starting temperature, and then to 300 K in a few ps. VASP, in r²SCAN+rVV10 without spin, then relaxed each glass's atoms and volume at 0 K. Springs kept the hot anions from pairing. So fast a quench leaves more disorder than a real glass has, and the composition may really crystallise or unmix.", "cell": "Number 1 of 6. One cell's values scatter about the glass's.", "atoms_in_the_cell": {"Al": 13, "La": 10, "Nb": 13, "O": 67}, "structure": {"method": "A learned potential's quench, last relaxed in r²SCAN+rVV10 by our DFT code.", "cubic_cell_side_angstrom": 10.959, "positions_angstrom": {"Al": [[0.32, 8.47, 7.29], [7.71, 1.82, 5.82], [2.73, 1.91, 4.37], [1.62, 2.61, 7.72], [8.98, 7.08, 8.39], [2.85, 4.3, 5.64], [10.4, 3.39, 10.24], [8.04, 9.7, 7.2], [10.63, 5.61, 4.14], [8.43, 7.25, 2.76], [6.37, 1.97, 1.7], [5.57, 6.82, 1.89], [10.21, 1.31, 8.14]], "La": [[2.25, 4.46, 1.97], [3.36, 7.21, 10.62], [6.78, 4.73, 10.63], [5.78, 4.17, 4.16], [3.76, 10.19, 1.97], [9.18, 3.6, 2.32], [10.4, 6.67, 0.29], [5.36, 6.37, 7.67], [7.66, 0.75, 9.95], [8.45, 10.71, 2.89]], "Nb": [[1.35, 5.53, 8.5], [10.72, 1.99, 4.91], [0.79, 8.45, 2.82], [6.75, 8.58, 10.66], [1.53, 10.52, 9.86], [4.12, 1.89, 10.54], [6.13, 7.94, 4.87], [4.85, 10.16, 8.51], [4.76, 2.84, 7.53], [0.79, 1.18, 1.54], [5.44, 0.26, 5.04], [8.31, 4.67, 6.4], [2.34, 7.62, 5.37]], "O": [[10.87, 2.32, 6.8], [3.25, 2.67, 8.66], [2.3, 5.78, 4.81], [1.44, 5.72, 10.5], [9.9, 5.38, 5.89], [5.8, 2.13, 5.86], [4.19, 8.48, 8.53], [5.65, 4.08, 8.58], [7.95, 5.69, 8.06], [0.66, 3.7, 9.03], [5.19, 8.38, 1.2], [6.84, 5.68, 5.69], [5.54, 1.34, 8.53], [1.47, 7.53, 1.44], [1.24, 0.99, 4.81], [3.88, 0.64, 4.08], [1.33, 9.14, 5.99], [0.16, 5.33, 2.31], [3.52, 3.43, 0.14], [0.24, 2.87, 0.78], [4.63, 10.55, 6.61], [9.45, 8.41, 7.27], [0.35, 7.31, 4.32], [9.85, 8.25, 2.21], [8.4, 7.71, 9.93], [2.9, 2.39, 6.21], [10.54, 6.41, 8.85], [1.08, 10.31, 2.45], [0.79, 9.14, 8.85], [10.29, 1.42, 2.83], [6.94, 9.58, 8.69], [3.17, 5.94, 8.62], [6.89, 8.25, 6.53], [4.35, 5.73, 1.34], [0.09, 0.03, 0.07], [5.45, 9.52, 4.07], [5.82, 6.86, 10.03], [6.54, 1.12, 3.48], [4.78, 1.2, 1.41], [9.5, 2.1, 9.53], [7.73, 8.4, 3.87], [7.21, 10.9, 6.01], [8.13, 2.9, 7.19], [2.63, 8.48, 3.66], [1.0, 1.03, 8.55], [6.06, 2.43, 10.79], [4.47, 4.5, 6.35], [7.79, 9.66, 0.76], [1.29, 6.97, 7.07], [9.14, 0.99, 5.05], [3.39, 3.57, 4.04], [1.69, 4.33, 6.99], [2.07, 2.03, 2.63], [7.31, 6.84, 1.39], [3.38, 0.17, 9.18], [5.49, 10.18, 10.44], [7.99, 3.37, 4.77], [8.01, 1.4, 1.3], [8.93, 5.76, 3.45], [6.72, 3.71, 2.04], [5.67, 6.56, 3.6], [9.06, 0.04, 7.93], [2.57, 9.39, 0.01], [0.03, 3.74, 4.25], [2.44, 0.99, 0.33], [9.22, 4.53, 10.96], [4.27, 7.61, 5.75]]}}, "density": {"method": "The volume that VASP's r²SCAN+rVV10 gave after the learned potential's quench.", "known_error": "It was 4% from the measured density (root mean square) in 45 oxide glasses and dense films.", "g_per_cm3": 5.07}, "thermal_conductivity": {"method": "Calculated by the harmonic theory of Allen and Feldman, in r²SCAN+rVV10 without spin, by our plane-wave PAW DFT code. That relaxed the cell's atoms again at its volume, to 0.003 eV/Å, and found its force constants by perturbation theory, at 500 eV and Γ. They were interpolated to 4×4×4 wavevectors, with the long-ranged forces of the Born charges. A mode's diffusivity sums its couplings to the others by the heat flux, and we gave that sum's delta function a Gaussian's standard deviation of 1.1 meV, which is four spacings of the lower half of the modes. The modes have Bose–Einstein statistics, and the structure is frozen at every temperature. Anharmonicity, the long free paths of sound waves, any electrons' heat and a film's interfaces are left out.", "known_error": "It usually reads low, and it failed its check on films. For about 55 bulk oxide glasses at room temperature, it gave a median 0.8 of the measured value, and 0.65 to 1.1 for eight in ten. About a quarter of those were measured as diffusivities, which we multiplied by our own heat capacities. For 19 oxide and nitride films the median was 0.8 too, but that range was 0.5 to 1.6, and it predicted the changes between one laboratory's films no better than assuming none. In–Zn and In–Ga–Zn oxides read 0.45 to 0.75, and no oxide of Hf or Zr could be checked. Other temperatures are nearly unchecked, and the cold values can be much lower still, as Si₃N₄'s was at 100 K.", "at_300_k_w_per_m_k": 0.882, "along_x_y_and_z_at_300_k_w_per_m_k": [0.852, 0.862, 0.932], "by_temperature_w_per_m_k": {"100 K": 0.419, "150 K": 0.595, "200 K": 0.723, "250 K": 0.816, "300 K": 0.882, "400 K": 0.966, "500 K": 1.01, "600 K": 1.04}}, "dielectric_response": {"method": "Perturbation theory in r²SCAN+rVV10 by our DFT code, on a shifted 2×2×2 mesh, with the ions' part from the harmonic modes at Γ. One soft mode can dominate that part in a cell.", "known_error": "These weren't themselves checked against measurements. In 356 oxide cells both constants were a median 2% above those of a method in VASP, whose static constant erred by about 25% against measured oxides. That one was 1.6 to 1.8 times too high for five of nine films with much La or Zr, and only 0.4 to 0.6 of the four highest measured constants, those of Nb₂O₅, SrTa₂O₆, LaLuO₃ and a bismuth borate.", "electronic_dielectric_constant": 4.19, "static_dielectric_constant": 24.6, "mean_born_charges_e": {"Al": 3.09, "La": 4.27, "Nb": 5.67, "O": -2.34}}, "run_times": ["r²SCAN+rVV10 relaxation, perturbation theory with a field and Allen–Feldman sums in our DFT code (103 atoms): 540 s on 16 vCPUs (AMD EPYC)."]}